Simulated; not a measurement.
{"material": "amorphous Al₇₁Na₂₉ oxide", "family": "silicate glasses and oxynitrides", "design": {"base": "Al", "second": "Na", "second_percent": 29, "third": null, "third_percent": 0, "fourth": null, "fourth_percent": 0, "nitrogen": 0}, "nominal_atomic_percent": {"Al": 32.13, "Na": 13.12, "O": 54.75}, "method": "One cell of this glass, which learned potentials quenched from the melt and DFT then relaxed. One cell's values scatter about the glass's. Springs kept the hot anions from pairing. So fast a quench leaves more disorder than a real glass has, and the composition may really crystallise or unmix. VASP then calculated the cells in r²SCAN+rVV10 at one k-point, without spin. A cell counts as relaxed if no force is over 0.15 eV/Å. A learned potential proposes how the ions follow a strain or a field, and directions in which it slides are pinned. That can leave one cell's modulus a fifth too high. The moduli are Voigt's averages, an upper bound. Neighbours are counted within 1.32 times the cation's usual distance to its three nearest anions, and their means are over the cations. The mean bond length averages each kind of bond's median. The formation energy is from the elements' crystals and molecules, whose runs had their own cutoff and k-meshes, with no correction. The electrons' responses are plain r²SCAN's. The spectrum is of independent electrons on a finer mesh, with the empty bands raised by HSE06's shift. Tauc's line is fitted where α is 30,000 to 200,000 per cm, and no gap is given where it ends well below the cells' lowest transitions. The index is at 633 nm, from ε∞ in a finite field, with that spectrum's dispersion.", "check_against_measurements": {"summary": "Against measurements on dense films and bulk glasses of oxides and oxynitrides, this method's mean error, and its root-mean-square error in a change, were: density 1% low and 5% (45 cases); Young's modulus 18% low and 21% (29 cases); index 1% high and 3% (34 cases); dielectric constant κ 3% low and 37% (76 cases); Tauc gap 13% low and 23% (31 cases, and 1 with no value). Over amorphous materials of all sorts, they were 1% high and 2% for 50 bond lengths, and 1% high and 13% for 53 coordination numbers. No formation energy or thermal conductivity was compared.", "properties": {"density": {"bar": "met", "least_change_taken_as_resolved": "12%"}, "Young's modulus": {"bar": "missed, with an error in a change of 21% (23% among films), against a bar of 11% and 64% for predicting no change", "least_change_taken_as_resolved": "26%"}, "refractive index": {"bar": "missed, with an error in a change of 4.1% among films, against a bar of 3.5% and 19% for predicting no change", "least_change_taken_as_resolved": "7%"}, "dielectric constant κ": {"bar": "missed, with an error in a change of 37% (45% among films), against a bar of 15% and 90% for predicting no change", "least_change_taken_as_resolved": "57%"}, "Tauc gap": {"bar": "missed, with an error in a change of 23%, against a bar of 9% and 39% for predicting no change", "least_change_taken_as_resolved": "26%"}, "mean bond length": {"bar": "missed, with an error in a change of 2.7% among films, against a bar of 2% and 22% for predicting no change", "least_change_taken_as_resolved": "4%"}, "mean coordination number": {"bar": "missed, with an error in a change of 13% (15% among films), against a bar of 10% and 69% for predicting no change", "least_change_taken_as_resolved": "17%"}}}, "atoms_in_the_cell": {"Al": 31, "Na": 13, "O": 53}, "density_g_per_cm3": 2.688, "youngs_modulus_gpa": 103.619, "mean_coordination": 4.75, "mean_bond_length_angstrom": 2.04, "formation_energy_ev_per_atom": -2.975, "static_dielectric_constant": 7.2, "refractive_index": 1.579, "tauc_gap_ev": 4.938, "bulk_modulus_gpa": 71.863, "shear_modulus_gpa": 41.129, "electronic_dielectric_constant": 2.453, "hse06_gap_between_levels_at_gamma_ev": 5.0, "failures": [], "structure_from_the_learned_potential": {"cubic_cell_side_angstrom": 10.714, "positions_angstrom": {"Al": [[4.895, 7.769, 5.929], [10.018, 3.047, 5.071], [1.003, 3.289, 7.845], [3.55, 9.644, 7.411], [1.068, 9.074, 3.688], [9.516, 1.096, 6.956], [8.421, 3.167, 0.053], [7.662, 2.429, 2.978], [7.791, 7.108, 2.049], [10.125, 9.417, 9.186], [8.121, 0.516, 9.363], [2.135, 3.857, 5.13], [7.015, 8.518, 10.517], [0.194, 6.376, 4.704], [9.141, 10.69, 4.497], [4.467, 2.616, 3.728], [0.666, 4.411, 10.183], [0.427, 9.029, 6.582], [8.986, 5.249, 3.814], [0.149, 1.148, 10.278], [4.029, 2.211, 6.753], [6.715, 10.015, 2.623], [0.146, 6.94, 1.644], [3.316, 5.797, 3.832], [4.497, 7.814, 9.128], [6.676, 2.443, 8.347], [4.034, 10.474, 4.445], [7.721, 8.029, 4.82], [2.671, 2.377, 0.763], [2.773, 5.759, 0.581], [4.539, 0.498, 9.365]], "Na": [[1.353, 1.093, 3.045], [1.553, 0.867, 5.831], [2.37, 9.531, 0.659], [5.804, 4.933, 1.781], [9.61, 5.88, 7.443], [0.226, 3.607, 2.208], [6.02, 5.065, 5.011], [5.564, 1.4, 1.124], [6.636, 1.026, 5.481], [6.626, 5.694, 9.518], [9.473, 9.983, 1.454], [1.765, 6.901, 8.509], [7.456, 8.913, 7.451]], "O": [[10.535, 5.792, 2.997], [0.774, 8.025, 5.152], [7.275, 2.992, 1.359], [3.955, 0.746, 7.704], [3.594, 2.387, 2.272], [1.067, 1.673, 1.032], [7.497, 5.693, 3.057], [2.478, 3.164, 6.78], [0.962, 2.803, 4.406], [9.988, 4.836, 5.39], [7.471, 3.629, 9.324], [6.184, 2.815, 3.856], [10.433, 10.166, 3.435], [6.208, 7.944, 9.061], [3.935, 7.737, 7.446], [3.987, 1.499, 5.093], [3.995, 9.521, 9.264], [3.492, 5.72, 2.135], [10.391, 8.185, 7.961], [9.953, 0.365, 8.552], [1.812, 5.569, 4.822], [3.65, 6.671, 10.088], [10.272, 10.449, 6.043], [4.361, 6.863, 4.606], [7.865, 1.28, 7.684], [0.726, 4.908, 8.447], [3.675, 1.332, 10.54], [7.916, 9.692, 5.312], [3.768, 4.094, 4.458], [0.858, 2.51, 9.365], [2.346, 4.049, 0.193], [6.816, 6.97, 0.636], [10.516, 2.573, 6.817], [6.254, 1.02, 9.465], [7.22, 8.398, 3.148], [1.875, 9.711, 7.187], [9.032, 3.447, 3.529], [7.937, 0.599, 3.036], [4.566, 9.549, 5.862], [9.112, 6.964, 4.76], [8.347, 9.44, 9.607], [1.317, 8.066, 2.302], [2.41, 10.135, 4.027], [0.368, 10.037, 10.493], [9.026, 1.464, 10.58], [6.594, 7.356, 5.999], [8.924, 1.613, 5.253], [1.021, 6.136, 0.308], [6.638, 9.84, 0.884], [9.306, 7.651, 1.354], [5.234, 10.639, 3.242], [9.846, 4.132, 0.25], [5.507, 2.977, 7.198]]}}, "structure_relaxed_by_dft": {"cubic_cell_side_angstrom": 10.7, "positions_angstrom": {"Al": [[4.889, 7.764, 5.928], [10.007, 3.039, 5.062], [1.003, 3.284, 7.835], [3.548, 9.635, 7.411], [1.069, 9.061, 3.681], [9.503, 1.091, 6.942], [8.412, 3.165, 0.059], [7.65, 2.427, 2.974], [7.773, 7.092, 2.039], [10.114, 9.4, 9.18], [8.114, 0.516, 9.349], [2.134, 3.858, 5.121], [7.006, 8.501, 10.494], [0.186, 6.368, 4.698], [9.131, 10.675, 4.488], [4.461, 2.615, 3.73], [0.667, 4.397, 10.17], [0.429, 9.016, 6.572], [8.974, 5.235, 3.803], [0.153, 1.146, 10.271], [4.026, 2.218, 6.748], [6.708, 9.998, 2.615], [0.145, 6.935, 1.633], [3.309, 5.8, 3.822], [4.491, 7.8, 9.115], [6.672, 2.447, 8.327], [4.035, 10.462, 4.449], [7.709, 8.013, 4.813], [2.664, 2.37, 0.774], [2.77, 5.749, 0.578], [4.533, 0.501, 9.357]], "Na": [[1.368, 1.091, 3.054], [1.555, 0.871, 5.836], [2.373, 9.547, 0.686], [5.8, 4.933, 1.753], [9.594, 5.868, 7.459], [0.232, 3.592, 2.217], [6.013, 5.061, 4.988], [5.552, 1.398, 1.13], [6.63, 1.001, 5.465], [6.564, 5.669, 9.489], [9.453, 9.973, 1.448], [1.758, 6.898, 8.51], [7.431, 8.91, 7.436]], "O": [[10.522, 5.784, 2.983], [0.767, 8.015, 5.14], [7.255, 2.99, 1.357], [3.95, 0.752, 7.696], [3.582, 2.372, 2.282], [1.062, 1.67, 1.04], [7.482, 5.681, 3.052], [2.477, 3.161, 6.769], [0.967, 2.798, 4.396], [9.968, 4.826, 5.383], [7.474, 3.629, 9.307], [6.177, 2.811, 3.863], [10.424, 10.158, 3.422], [6.203, 7.93, 9.035], [3.92, 7.727, 7.437], [3.976, 1.499, 5.093], [3.996, 9.51, 9.255], [3.502, 5.711, 2.127], [10.386, 8.17, 7.952], [9.938, 0.36, 8.539], [1.801, 5.564, 4.805], [3.648, 6.64, 10.06], [10.263, 10.435, 6.029], [4.342, 6.873, 4.6], [7.855, 1.279, 7.667], [0.73, 4.902, 8.439], [3.671, 1.335, 10.532], [7.904, 9.678, 5.306], [3.768, 4.1, 4.449], [0.856, 2.506, 9.355], [2.344, 4.04, 0.202], [6.798, 6.951, 0.625], [10.505, 2.568, 6.805], [6.248, 1.023, 9.448], [7.214, 8.384, 3.139], [1.874, 9.702, 7.177], [9.024, 3.436, 3.52], [7.924, 0.599, 3.031], [4.577, 9.55, 5.873], [9.101, 6.956, 4.743], [8.332, 9.424, 9.592], [1.321, 8.053, 2.299], [2.411, 10.117, 4.037], [0.373, 10.025, 10.486], [9.016, 1.462, 10.57], [6.584, 7.336, 5.991], [8.91, 1.61, 5.243], [1.023, 6.132, 0.299], [6.625, 9.822, 0.878], [9.288, 7.641, 1.341], [5.234, 10.627, 3.247], [9.842, 4.12, 0.266], [5.5, 2.996, 7.184]]}}, "run_times": ["melt and quench on the learned potential PET-MAD-S 1.6 (with VASP's single points, to correct its pressure), 6 runs (97 to 102 atoms): 6,674 to 14,205 s each on 4 vCPUs (AMD EPYC).", "r²SCAN+rVV10 relaxation in VASP, 6 runs (97 to 102 atoms): 423 to 806 s each on 16 vCPUs (AMD EPYC).", "r²SCAN response to a field in VASP, 4 runs (97 to 102 atoms): 580 to 1,418 s each on 16 vCPUs (AMD EPYC, Intel Xeon).", "r²SCAN+rVV10 force constants in VASP, 4 runs (97 to 102 atoms): 697 to 1,181 s each on 16 vCPUs (AMD EPYC, Intel Xeon).", "r²SCAN+rVV10 elastic constants in VASP, 6 runs (97 to 102 atoms): 1,290 to 1,958 s each on 16 vCPUs (AMD EPYC, Intel Xeon).", "HSE06 levels in VASP, 4 runs (97 to 102 atoms): 115 to 152 s each on 16 vCPUs (AMD EPYC, Intel Xeon).", "r²SCAN optical spectrum in VASP, 4 runs (97 to 102 atoms): 478 to 687 s each on 16 vCPUs (AMD EPYC)."]}